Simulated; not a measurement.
{"formula": "Hf6RuIn2", "space_group": "P-62m", "property": "plasma frequency and Fermi velocity", "method": {"name": "r²SCAN", "program": "The DFT code and BoltzTraP2 26.3.1", "known_error": "In our tests on 28 metals, its plasma frequencies missed the measured ones by 13% in the median and were mostly too high, most of all in the magnets Fe and FeSn, at 1.7 and 2.6 times the measured."}, "notes": ["BoltzTraP2 interpolated the bands from 110 irreducible k-points. The sums over the Fermi surface are at 300 K, without spin–orbit coupling. The plasma frequency is Drude's, unscreened. All electrons are taken to have one mean free path λ, which isn't calculated. Correlations that make electrons heavier are left out."], "values": {"plasma_frequency_eV": 3.18, "rms_fermi_velocity_1e5_m_per_s": 2.83, "resistivity_times_mean_free_path_1e-16_ohm_m2": 15.8, "lowest_plasma_frequency_eV": 1.94, "highest_plasma_frequency_eV": 4.77, "resistivity_times_mean_free_path_along_best_axis_1e-16_ohm_m2": 8.29, "resistivity_times_mean_free_path_along_worst_axis_1e-16_ohm_m2": 28.6}, "structure": {"cell": {"a": 8.133, "c": 3.336}, "sites": [["Hf", "3f", 0.3846, 0, 0], ["Hf", "3g", 0.747, 0, 0.5], ["Ru", "1a", 0, 0, 0], ["In", "2d", "1/3", "2/3", 0.5]], "relaxed_in": "r²SCAN", "starting_structure": "a calculated one from the Alexandria database"}, "ground_state": {"method": "r²SCAN", "program": "dft", "energy_above_hull_meV_per_atom": 48, "magnetic_order": "none"}, "notes_on_the_results": {"notes": ["The plasma frequency is 1.94 eV in the ab plane and 4.77 along c, with a root mean square of 3.18. On their own k-mesh, these sums have 1.03 states per eV and atom at the Fermi level.", "The resistivity times λ is 28.6 × 10⁻¹⁶ Ω m² in the ab plane and 8.29 along c, with a harmonic mean of 15.8."]}, "run_times": {"this_property": ["r²SCAN single point with band energies (9 atoms, 300 k-points, bands at 56 k-points): 19 s on 4 vCPUs (AMD EPYC).", "r²SCAN single point with band energies, 2 runs (9 atoms, 300 k-points): 24 s (bands at 110 k-points) and 50 s (bands at 320 k-points) on 16 vCPUs (Intel Xeon).", "BoltzTraP2, band interpolation and Boltzmann transport, 2 runs (9 atoms, 9 bands): 3 s (56 irreducible k-points) and 4 s (110 irreducible k-points) on 4 vCPUs (Intel Xeon).", "Together these used 21 vCPU-minutes."]}}